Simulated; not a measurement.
{"formula": "FrCmPo2", "space_group": "R-3m", "property": "band gap", "method": {"name": "HSE06, without phonons or spin–orbit coupling", "program": "dft", "known_error": "We have no test on such magnets, and in our tests on four magnetic dioxides of actinides HSE06 missed the measured gap by 0.3 eV on average."}, "notes": ["Whether the gap is direct is judged in the zone of the magnetic cell, which is twice as large as the crystal's primitive cell and folds its bands.", "Spin–orbit coupling, which is left out, may narrow this gap.", "In our tests on 27 insulators with polonium, it took 0.7 eV off the gap in the median, and up to 1.5.", "HSE06 with spin–orbit coupling isn't set up here for magnets.", "The remaining notes are on the crystal's structure and ground state.", "Nearly all the compounds of Cm, Fr and Po from which the hull is built are copies of like elements' compounds, so a missing competing phase is likelier than usual.", "The ground state's two gaps alone don't show whether spin–orbit coupling has inverted the bands.", "r²SCAN+rVV10 can choose the wrong magnetic order, or give one to a crystal that really has none."], "values": {"band_gap_eV": 1.72, "gap_type": "indirect", "least_direct_gap_eV": 1.81, "band_gap_with_spin_orbit_eV": null}, "structure": {"cell": {"a": 4.683, "c": 27.659}, "sites": [["Fr", "3a", 0, 0, 0], ["Cm", "3b", 0, 0, 0.5], ["Po", "6c", 0, 0, 0.2309]], "relaxed_in": "r²SCAN+rVV10", "starting_structure": "a guess, made by putting other elements into another crystal's structure, with its cell estimated from like compounds, by learned potentials and a fit to DFT's volumes"}, "ground_state": {"method": "r²SCAN+rVV10", "program": "dft", "energy_above_hull_meV_per_atom": 0, "band_gap_eV": 1.46, "band_gap_with_spin_orbit_eV": 0.8, "magnetic_order": "antiferromagnetic"}, "run_times": {"this_property": ["HSE06 single point with band energies (8 atoms, 25 k-points, bands at 6 k-points, spin-polarised): 6.3 min on 32 vCPUs (Intel Xeon).", "PBEsol+U single point (8 atoms, 9 k-points, spin-polarised): 13 s on 4 vCPUs (Intel Xeon).", "HSE06 single point (8 atoms, 25 k-points, spin-polarised): 4.1 min on 16 vCPUs (Intel Xeon).", "Together these used 4.5 vCPU-hours."]}}